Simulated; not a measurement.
{"formula": "Nb3Mo3Al2", "space_group": "R32", "property": "plasma frequency and Fermi velocity", "method": {"name": "r²SCAN", "program": "The DFT code and BoltzTraP2 26.3.1", "known_error": "In our tests on 28 metals, its plasma frequencies missed the measured ones by 13% in the median and were mostly too high, most of all in the magnets Fe and FeSn, at 1.7 and 2.6 times the measured."}, "notes": ["BoltzTraP2 interpolated the bands from 462 irreducible k-points. The sums over the Fermi surface are at 300 K, without spin–orbit coupling. The plasma frequency is Drude's, unscreened. All electrons are taken to have one mean free path λ, which isn't calculated. Correlations that make electrons heavier are left out."], "structure": {"cell": {"a": 7.172, "c": 8.741}, "sites": [["Nb", "9d", 0.7473, 0, 0], ["Mo", "9e", 0.2508, 0, 0.5], ["Al", "6c", 0, 0, 0.2526]], "relaxed_in": "r²SCAN", "starting_structure": "a calculated one from the Materials Project"}, "values": {"plasma_frequency_eV": 2.94, "rms_fermi_velocity_1e5_m_per_s": 2.37, "resistivity_times_mean_free_path_1e-16_ohm_m2": 14.3, "lowest_plasma_frequency_eV": 2.93, "highest_plasma_frequency_eV": 2.95, "resistivity_times_mean_free_path_along_best_axis_1e-16_ohm_m2": 14.0, "resistivity_times_mean_free_path_along_worst_axis_1e-16_ohm_m2": 14.5}, "ground_state": {"method": "r²SCAN", "program": "dft", "energy_above_hull_meV_per_atom": 30, "magnetic_order": "none"}, "notes_on_the_results": {"notes": ["The plasma frequency is 2.93 eV in the ab plane and 2.95 along c, with a root mean square of 2.94. On their own k-mesh, these sums have 0.95 states per eV and atom at the Fermi level.", "The resistivity times λ is 14.5 × 10⁻¹⁶ Ω m² in the ab plane and 14.0 along c, with a harmonic mean of 14.3."]}, "run_times": {"this_property": ["r²SCAN single point with band energies (8 atoms, 500 k-points, bands at 85 k-points): 23 s on 4 vCPUs (AMD EPYC).", "r²SCAN single point with band energies, 4 runs (8 atoms, 500 k-points): from 10 s (bands at 462 k-points) to 18 s (bands at 320 k-points) on 16 vCPUs (AMD EPYC), summing to 57 s.", "BoltzTraP2, band interpolation and Boltzmann transport, 3 runs (8 atoms): from 5 s (9 bands, 85 irreducible k-points) to 6 s (10 bands, 462 irreducible k-points) on 4 vCPUs (AMD EPYC), summing to 16 s.", "Together these used 18 vCPU-minutes."]}}